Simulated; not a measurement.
{"formula": "Sn3SeS3", "space_group": "P2_1/m", "property": "lattice thermal conductivity", "of": {"temperature_K": 600}, "method": {"name": "the phonons' Boltzmann equation with three-phonon, four-phonon and isotope scattering but none by electrons, and wave-like tunnelling between branches, on forces from r²SCAN+rVV10", "program": "The DFT code, phono3py 4.13 and FourPhonon 1.3, with our own scripts for the force constants", "known_error": "In our tests near 300 K, some in PBEsol, crystals that were too anharmonic for this method or had imaginary modes came out at 0.3 to 4 times the measured value."}, "notes": ["Se and S are ordered here on sites with like surroundings, over which a real sample may mix them at random. The conductivity is the ordered model's. Scattering by disorder is left out, so the disordered alloy's may be several times lower, above all where it mixes unlike masses.", "An element's sites are numbered in the order in which the structure lists them.", "The supercells' electrons are smeared by 0.2 eV, which weakens any anomaly that comes from the Fermi surface.", "Wavevectors q are in the reciprocal axes of the conventional cell.", "The values leave out spin–orbit coupling."], "caution": "Some of these results are doubtful; see the notes after them.", "values": {"conductivity_W_per_m_K": null}, "structure": {"cell": {"a": 9.142, "b": 3.786, "c": 10.773, "beta": 101.72}, "sites": [["Sn", "2e", 0.0626, 0.25, 0.139], ["Sn", "2e", 0.6537, 0.25, 0.6153], ["Sn", "2e", 0.6344, 0.25, 0.1332], ["Se", "2e", 0.7164, 0.25, 0.8657], ["S", "2e", 0.1806, 0.25, 0.7977], ["S", "2e", 0.1585, 0.25, 0.3907], ["S", "2e", 0.5499, 0.25, 0.3775]], "relaxed_in": "r²SCAN+rVV10", "starting_structure": "a calculated one from the Alexandria database"}, "ground_state": {"method": "r²SCAN+rVV10", "program": "dft", "energy_above_hull_meV_per_atom": 84, "magnetic_order": "none"}, "notes_on_the_results": {"notes": ["The conductivity isn't settled, since at 600 K the calculated widths of its phonons are on average 9.9% of their frequencies, and we trust this perturbation theory only up to 8%. Without four-phonon scattering, whose calculated rates are unsure once they are so high, the mean width would be 6.2%. The fitted force constants give no imaginary phonon.", "Much of the heat would pass by tunnelling between modes, which this method overestimates in a crystal of weakly bound layers, chains or molecules. The solution itself came to 0.49 W/(m K), as a mean over directions. That and the figures below may be far off, and count as no values. In our tests, crystals that were too anharmonic mostly came out at 0.4 to 0.9 times their measured conductivities, but CuI at 4 times. The force constants were fitted to the forces in 100 randomly displaced supercells, without the long-range forces of Born charges, which need a gap.", "By direction, the solution came to 0.30 W/(m K) along a, 0.88 along b and 0.25 along c, and its principal values are 0.22, 0.36 and 0.88. The lowest lies 30° from c. The lowest isn't settled, since much of it is tunnelling between modes, which this method overestimates across weakly bound layers or chains.", "In r²SCAN+rVV10 the crystal has no gap, or one of under 0.1 eV. Heat that electrons carry, which is most of a good metal's, is left out, and so is their scattering of phonons. In our test, InAs, InSb and black phosphorus, whose calculated gaps are under 0.1 eV, came within 13% of their measured conductivities. Cu, TiC and θ-TaN came within 15% of the lattice's part in published calculations that have that scattering, but W was 4 times as high. Al was about 2 to 3.5 times as high as published even without it. TiN, HfN, TaC and NbC, which were checked for their high values, were 4 to 9 times as high as published lattice parts.", "The heat capacity is 1.57 MJ/(m³ K). In displacements as large as classical thermal motion's, the cubic forces are 28% of the harmonic ones. The strongest bonds set that figure, which says little of a loosely held atom. Over all the modes, most of which carry little heat, the phonons' widths are on average 9.9% of their frequencies, and would be 6.2% without four-phonon scattering. Four-phonon collisions make 30% of the scattering of those that carry the heat.", "Half of the heat is carried by phonons below 39 cm⁻¹, and nine tenths below 144, in a spectrum that reaches 311. Half is carried by free paths of over 2.3 nm, in modes that hold 2.2% of the heat capacity. Half is carried by phonons that are faster than 1.5 km/s, and half by those that live longer than 1.6 ps. These medians follow whichever modes still carry the heat, so more scattering can raise them.", "By frequency, in steps of 25 cm⁻¹ from zero, the shares of the heat are 32, 27, 16, 9, 3, 4, 2, 1, 1 and 3%, with 3% above 250. By branch, counted from the lowest at each wavevector, the first 6 carry 18, 15, 17, 2, 4 and 4%, and the other 36 together 42%.", "These are the 8 modes with the largest shares of the heat on this mesh of 595 wavevectors, each with its number of equivalent wavevectors, its frequency, speed and lifetime, and their joint share: branch 3 at q = (1/7, 0, 0), ×2, 14 cm⁻¹, 3.0 km/s, 16 ps, 3.2%; branch 3 at q = (0, 1/17, 0), ×2, 21 cm⁻¹, 4.0 km/s, 7.7 ps, 2.5%; branch 1 at q = (0, 1/17, 0), ×2, 8 cm⁻¹, 1.7 km/s, 35 ps, 2.1%; branch 3 at q = (1/7, 1/17, −1/5), ×4, 26 cm⁻¹, 3.3 km/s, 5.0 ps, 2.1%; branch 2 at q = (1/7, 1/17, 0), ×4, 15 cm⁻¹, 2.1 km/s, 11 ps, 1.8%; branch 3 at q = (1/7, 1/17, 0), ×4, 26 cm⁻¹, 3.6 km/s, 3.8 ps, 1.8%; branch 3 at q = (0, 1/17, 1/5), ×4, 25 cm⁻¹, 3.2 km/s, 3.9 ps, 1.6%; branch 2 at q = (0, 1/17, 0), ×2, 10 cm⁻¹, 2.1 km/s, 15 ps, 1.4%. The modes nearest Γ also stand for the longer waves that the mesh misses, so their shares, and those of the lowest frequencies, depend on the mesh. The four-phonon rates are sampled at random, so the lifetime and share of a mode that is scattered mostly that way can be far off.", "It would be 38% higher without four-phonon scattering, the same with one isotope of each element, and 2% lower by relaxation times, which treat every collision as resisting the flow. Tunnelling between modes gives 36% of it, or 0.17 W/(m K), which is left out of the shares of the heat above. Our own correction for the longest sound waves, which phono3py's mesh samples poorly, gives 7% of the conductivity. In grains of 100 nm, whose walls scatter every phonon, it is 0.46 W/(m K), or 94% as much. That includes 0.17 W/(m K) of tunnelling, which was calculated again with the walls' scattering added to the modes' widths. Of the heat in those grains, tunnelling aside, half is carried below 44 cm⁻¹ and nine tenths below 152, and the lowest three branches carry 45%. Tunnelling isn't calculated again for the mean values without four-phonon scattering and with one isotope of each element, but is held at 0.17 W/(m K).", "By the fitted force constants, the lowest optical mode at Γ is 29 cm⁻¹, with 70% of its kinetic energy on Sn (35% on Sn1 and 31% on Sn3), 16% on Se and 14% on S; and the lowest mode of the waves that double the cell, at q = (0, 0, 1/2), is 17 cm⁻¹, moving the atoms mostly along a, with 70% of its kinetic energy on Sn (37% on Sn1 and 29% on Sn3), 17% on Se and 12% on S. Under 40 cm⁻¹ the fit can be off by tens of cm⁻¹, and can hide a weak instability. A mode can be low because its atoms are heavy, so these shares needn't show which atom is held most loosely.", "At 600 K its phonons are strongly damped. Heat then also shifts their frequencies, which is left out, and can change the value by a third or more.", "A separate calculation of its harmonic spectrum, by frozen waves, found no imaginary mode at its own wavevectors.", "The remaining notes are on the crystal's structure and ground state.", "The crystal's relaxation moved far from the starting structure.", "The ground state's bands, in r²SCAN+rVV10, touch or overlap only slightly, and that functional can close a real gap."]}, "run_times": {"this_property": ["Drawing of randomly displaced supercells: 1 s on 4 vCPUs (AMD EPYC).", "r²SCAN+rVV10 single point, 104 runs: from 15 s (42 atoms, 3×3×3 k-mesh) to 2.8 min (56 atoms, 28 k-points) on 16 vCPUs, summing to 79 min.", "phono3py and FourPhonon, phonon Boltzmann transport with three-phonon scattering and randomly sampled four-phonon processes, after a fit of force constants to given forces (14 atoms, 595 three-phonon q-points): 5.2 min on 16 vCPUs (AMD EPYC).", "Together these used 23 vCPU-hours."]}}